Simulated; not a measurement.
{"formula": "TaB2", "space_group": "P6/mmm", "property": "sound speeds, the Debye temperature, and rough estimates of the thermal conductivity", "method": {"name": "Christoffel's equation for sound, starting from the crystal as relaxed in PBE", "program": "dft", "run_in": "PBE", "by_quantity": ["Debye temperature, longitudinal speed of sound, transverse speed of sound: PBE, from the elastic constants"], "in_general": "The elastic constants, from strained cells in the ground state's own method, give the speeds and the Debye temperature. Cahill's model gives the conductivity of a glass, and Slack's formula a rough one for the crystal, with no scattering calculated and the anharmonicity guessed from Poisson's ratio. In our test on 51 measured crystals, with r²SCAN's elastic constants, Slack's was typically off by a factor of 2.6, either way. The ground state's own program gives the stresses. Our own scripts fit the elastic constants to them, and apply the published formulas."}, "values": {"longitudinal_sound_speed_of_a_polycrystal_in_km/s": 6.82, "shear_sound_speed_of_a_polycrystal_in_km/s": 4.01, "Debye_mean_of_the_sound_speeds_in_km/s": 4.43, "highest_sound_speed_in_any_direction_in_km/s": 7.02, "lowest_sound_speed_in_any_direction_in_km/s": 3.52, "acoustic_impedance_of_a_polycrystal_in_MRayl": 82.9, "Debye_temperature_from_the_elastic_constants_in_K": 629, "least_lattice_thermal_conductivity_at_300_K_by_Cahill's_model_in_W/(m_K)": 1.47, "lattice_thermal_conductivity_at_300_K_by_Slack's_formula_in_W/(m_K)": null}, "structure": {"cell": {"a": 3.1, "c": 3.323}, "sites": [["Ta", "1a", 0, 0, 0], ["B", "2d", "1/3", "2/3", 0.5]], "relaxed_in": "PBE", "starting_structure": "a measured one from the Crystallography Open Database"}, "notes_on_the_results": {"notes": ["Sound, from the elastic constants by the DFT code's PBE: in a polycrystal 6.82 km/s lengthwise and 4.01 in shear, from a bulk modulus of 305 GPa, a shear modulus of 196 GPa and a density of 12.16 g/cm³. Its acoustic impedance is 82.9 MRayl.", "The three waves' speeds in km/s are 7.00, 4.32 and 4.13 along a; 6.02, 4.13 and 4.13 along c. Over all directions they range from 3.52 to 7.02.", "Debye temperature: 629 K, from a mean speed of 4.43 km/s, which is over the single crystal's directions and weights the slowest waves most.", "Cahill's model gives 1.47 W/(m K) at 300 K for the conductivity that its lattice would have as a glass, which is roughly the least that it could have.", "In PBE it is a metal, whose electrons carry and scatter heat, so Slack's estimate is left out."]}, "run_times": {"this_calculation": ["PBE relaxation in a fixed cell for the elastic constants, 2 runs (3 atoms, 12,672 k-points, 1 step): 3 s each on 4 vCPUs (AMD EPYC).", "PBE relaxation in a fixed cell for the elastic constants, 2 runs (3 atoms, 12,672 k-points, 3 steps): 9 s each on 16 vCPUs (AMD EPYC).", "Together these used 5.2 vCPU-minutes."]}}